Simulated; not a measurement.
{"material": "amorphous Si₄₉Y₃₇La₁₄ oxide", "family": "silicate, aluminate and oxynitride glasses", "design": {"Al": 0, "Mg": 0, "Sr": 0, "La": 14, "Y": 37, "Sc": 0, "Ta": 0, "Ti": 0, "nitrogen": 0}, "nominal_atomic_percent": {"Si": 17.85, "Y": 13.48, "La": 5.1, "O": 63.57}, "method": "A learned potential (a NEP fitted to r²SCAN) cooled 16 melts of about 398 atoms from 3764 K at 7 K/ps in LAMMPS. Anions were kept from pairing in the melts, and any percentage of N in the name is of the anions. The densities and neighbours are the potential's, at 300 K, over the 16 that stayed amorphous. The mean coordination counts the anions around a cation, which lie within 3.2 Å of La, 2.1 Å of Si and 3 Å of Y. The neighbours are counted in the same way. The rest are means over small cells, which the potential quenched faster. r²SCAN in the DFT code relaxed the atoms without spin, in a cell whose volume the potential had set, and HSE06 was run on the result. A gap lies between a cell's highest filled and lowest empty levels at Γ, so tail and defect states count. The formation energy is from the elements' crystals and O₂ and N₂ molecules, with no correction. The quench is many orders of magnitude faster than any real melt's, and the glass has no hydrogen or pores, so a deposited film may be denser or lighter. This composition may crystallise or unmix when it is really melted.", "check_against_measurements": {"summary": "This method's density was compared with 56 measurements on bulk silicate, aluminate and oxynitride glasses, of which 23 were new after the potential's last refit. It was 4% low on average and 11% low at worst, in the only glass with Ta, and a change between two glasses was off by 3.7% (root mean square). Only one glass had Ti, and every one with nitrogen also had Mg, Sr, Sc, Y or La. The number density is the same quantity over the known mean mass, so it has the same errors. No deposited film was compared, and nor was any gap, formation energy or coordination number.", "properties": {"density": {"bar": "met", "least_change_taken_as_resolved": "8%"}, "number density": {"bar": "met", "least_change_taken_as_resolved": "8%"}}}, "density_g_per_cm3": {"mean": 4.084, "standard_error": 0.007}, "atoms_per_nm3": {"mean": 71.811, "standard_error": 0.127}, "mean_coordination": {"mean": 5.48, "standard_error": 0.013}, "formation_energy_ev_per_atom": {"mean": -3.382, "standard_error": 0.007}, "r2scan_gap_ev": {"mean": 4.614, "standard_error": 0.043}, "hse06_gap_ev": {"mean": 5.737, "standard_error": 0.046}, "each_glass_density_g_per_cm3": [4.075, 4.098, 4.025, 4.091, 4.041, 4.092, 4.097, 4.088, 4.098, 4.083, 4.06, 4.102, 4.154, 4.081, 4.063, 4.096], "neighbours": {"La": {"O": {"number": 7.471, "distance_angstrom": 2.583}}, "Si": {"O": {"number": 4.007, "distance_angstrom": 1.638}}, "Y": {"O": {"number": 6.679, "distance_angstrom": 2.37}}}, "small_cells": {"asked": 6, "relaxed": 6, "with_hse06": 6, "whose_relaxation_ended_early": 0, "with_crystalline_order": 0}, "run_times": ["a learned potential's quench at 7 K/ps in LAMMPS, 4 melts to a run, 4 runs (398 to 401 atoms): 2,541 to 4,513 s each on 4 vCPUs (AMD EPYC, Intel Xeon).", "a learned potential's quench of 6 small cells in LAMMPS (77 atoms): 231 s on 4 vCPUs (AMD EPYC).", "r²SCAN relaxation, 6 runs (77 to 82 atoms): 21 to 130 s each on 16 vCPUs (AMD EPYC, Intel Xeon).", "r²SCAN single point, 6 runs (77 to 82 atoms): 6 to 14 s each on 16 vCPUs (AMD EPYC, Intel Xeon).", "HSE06 single point, 6 runs (77 to 82 atoms): 18 to 39 s each on 16 vCPUs (AMD EPYC, Intel Xeon)."]}